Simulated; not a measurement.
{"formula": "Zr6Co5Cu", "space_group": "Immm", "property": "relaxed structure and formation energy", "method": {"name": "r²SCAN", "program": "dft", "known_error": "On magnetic metals in our tests, it missed measured formation enthalpies by 0.08 eV per atom and volumes by 2% on average. Its competing phases and elements may have used any of our builds. Put on one zero, their energies agreed within 0.13 meV per atom in nine of ten, but about one magnetic run in fifty ended in another state."}, "notes": ["A learned potential took the relaxation's first steps, and DFT finished it. No distortion of lower symmetry was looked for, except any that an order of spins or orbitals brings, so the crystal may be unstable against one.", "The hull is built from a list of measured and predicted phases of these elements, in the same method. Most of those were relaxed by a learned potential and then loosely by DFT, which in a few left the potential's cell as it was.", "In our tests the cohesive energies of 22 transition metals missed by 0.4 eV per atom on average, and a compound carries its elements' errors in proportion.", "The states at the Fermi level are averaged over about 0.1 eV.", "A label such as Zr1 counts that element's sites, in the structure's order.", "The formation energy is relative to ω-Zr (lower in r²SCAN than its usual form), ferromagnetic fcc Co (lower in r²SCAN than its usual form) and fcc Cu.", "Our list of phases has no other structure of this formula, so none was compared.", "r²SCAN puts the magnetic metals Cr, Fe and Co too low in energy beside many of their compounds, so one that has been made can seem unstable, most of all where that element is among its competing phases. In our tests, the formation energies of CoSb, Co₂P, Zr₂Co, HfCo₂, FeGe, FeSi and Cr₃Si lay about 0.1 to 0.2 eV per atom above measured ones, but those of Pt's alloys with Cr or Fe (CrPt₃, FePt, FePt₃ and Fe₃Pt) lay about as far below.", "r²SCAN can give a metal moments that are too large, or that the real one lacks, and can choose the wrong order."], "values": {"formation_energy_eV_per_atom": -0.274, "energy_above_hull_meV_per_atom": 18, "cohesive_energy_eV_per_atom": 5.41, "band_gap_eV": 0.0, "states_at_fermi_level_per_eV_per_atom": 0.55, "unenhanced_sommerfeld_coefficient_mJ_per_K2_per_mol_of_atoms": 1.3, "density_g_per_cm3": 7.51, "volume_Å3_per_atom": 16.68, "magnetic_order": "ferromagnetic", "kind_of_order_is_decided_in_this_method": true, "net_moment_μB_per_formula_unit": 4.36, "dimensions_of_bonding": 3, "is_polar": false, "nearest_neighbours_Å": {"Zr–Co": 2.78, "Zr–Cu": 2.8}, "neighbours": {"Zr1": "6 Co (4 at 2.78 and 2 at 2.79 Å), 2 Cu at 2.80 Å and 6 Zr (1 at 3.19, 4 at 3.23 and 1 at 3.25 Å)", "Zr2": "7 Co (4 at 2.78 and 3 at 2.79 Å), 1 Cu at 2.80 Å and 6 Zr (2 at 3.20, 1 at 3.21 and 3 at 3.23 Å)", "Co1": "8 Zr (4 at 2.78 and 4 at 2.79 Å), 2 Cu at 3.22 Å and 4 Co at 3.22 Å", "Co2": "8 Zr at 2.78 Å and 6 Co at 3.22 Å", "Co3": "8 Zr (2 at 2.78 and 6 at 2.79 Å), 2 Cu at 3.22 Å and 4 Co at 3.22 Å", "Cu": "8 Zr at 2.80 Å and 6 Co at 3.22 Å"}, "lowest_mixture_of_other_formulas": [{"formula": "ZrCo", "space_group": "Pm-3m", "share_of_atoms": 0.833, "formation_energy_eV_per_atom": -0.318, "structure_is_from": "the Materials Project"}, {"formula": "Zr7Cu10", "space_group": "Cmce", "share_of_atoms": 0.109, "formation_energy_eV_per_atom": -0.183, "structure_is_from": "the Materials Project"}, {"formula": "Zr2Cu", "space_group": "I4/mmm", "share_of_atoms": 0.058, "formation_energy_eV_per_atom": -0.128, "structure_is_from": "the Materials Project"}], "energy_above_that_mixture_meV_per_atom": 18}, "structure": {"cell": {"a": 4.554, "b": 6.435, "c": 13.659}, "sites": [["Zr", "4g", 0, 0.2477, 0], ["Zr", "8l", 0, 0.2509, 0.3324], ["Co", "2b", 0, 0.5, 0.5], ["Co", "4i", 0, 0, 0.1665], ["Co", "4j", 0.5, 0, 0.3337], ["Cu", "2c", 0.5, 0.5, 0]], "relaxed_in": "r²SCAN", "before_relaxation": {"source": "a guess, made by putting other elements into a known structure and scaling its cell", "space_group": "Immm", "cell": {"a": 4.486, "b": 6.448, "c": 13.469}, "sites": [["Zr", "4g", 0, 0.2456, 0], ["Zr", "8l", 0, 0.2517, 0.3317], ["Co", "2b", 0, 0.5, 0.5], ["Co", "4i", 0, 0, 0.1675], ["Co", "4j", 0.5, 0, 0.3329], ["Cu", "2c", 0.5, 0.5, 0]]}}, "run_times": {"relaxation_and_ground_state": ["The learned potential PET-OMat, first guess at the structure, which DFT may not use (12 atoms): 8 s on 4 vCPUs (Intel Xeon).", "r²SCAN single point, 7 runs (12 atoms): from 15 s (160 k-points, light settings) to 35 s (160 k-points, spin-polarised, light settings) on 4 vCPUs (AMD EPYC), summing to 2.8 min.", "r²SCAN single point, 24 runs (spin-polarised): from 9 s (12 atoms, 240 k-points, light settings) to 2.1 min (48 atoms, 144 k-points) on 16 vCPUs, summing to 14 min.", "r²SCAN relaxation, 3 runs (spin-polarised, 5 steps): from 21 s (12 atoms, 192 k-points) to 84 s (48 atoms, 48 k-points) on 16 vCPUs (AMD EPYC), summing to 2.7 min.", "r²SCAN single point with band energies (12 atoms, 576 k-points, bands at 194 k-points, spin-polarised): 34 s on 16 vCPUs (AMD EPYC).", "Together these used 4.8 vCPU-hours."]}}